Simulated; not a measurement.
{"formula": "Ba2CaTeO6", "space_group": "Fm-3m", "property": "point defect", "of": {"defect": "Te vacancy"}, "method": {"name": "HSE06 supercell at one k-point, with the atoms held where r²SCAN left them after a search in PBEsol, and corrected for its size, with a higher spin's energy counted from its closed shell's by a second code", "program": "VASP 6.6.1, with our DFT code for the band gap and the permittivities, our DFT code for the energy of a higher spin against its closed shell, and pydefect 0.10.1 for the correction", "known_error": "This sort of defect wasn't checked systematically, but donors' levels deeper than 0.1 eV were 0.3 eV from measured ones on average, and anion vacancies' 0.5 eV; it binds localised holes less deeply than our study in r²SCAN, by up to 2 eV in the widest gaps. None of those checks against measurement had a state whose energy was counted from its closed shell's by a second code, as one is here."}, "notes": ["The remaining notes are on the crystal's structure and ground state.", "The gap in r²SCAN is typically 20 to 30% too narrow, by our tests."], "caution": "Some of these results are doubtful; see the notes after them.", "structure": {"cell": {"a": 8.409}, "sites": [["Ba", "8c", 0.25, 0.25, 0.25], ["Ca", "4a", 0, 0, 0], ["Te", "4b", 0.5, 0.5, 0.5], ["O", "24e", 0.2705, 0, 0]], "relaxed_in": "r²SCAN", "starting_structure": "a calculated one from the Materials Project"}, "values": {"host_band_gap_eV": 5.22, "stable_charges": null, "transition_levels": [{"charges": "+4/+3", "above_valence_band_eV": 0.17, "below_conduction_band_eV": 5.06}, {"charges": "+3/+2", "above_valence_band_eV": 0.94, "below_conduction_band_eV": 4.29}, {"charges": "+2/0", "above_valence_band_eV": 2.08, "below_conduction_band_eV": 3.15}, {"charges": "0/-2", "above_valence_band_eV": null, "below_conduction_band_eV": null}, {"charges": "-2/-4", "above_valence_band_eV": null, "below_conduction_band_eV": null}, {"charges": "-4/-6", "above_valence_band_eV": 3.45, "below_conduction_band_eV": 1.77}]}, "ground_state": {"method": "r²SCAN", "program": "our DFT code", "energy_above_hull_meV_per_atom": 0, "magnetic_order": "none"}, "notes_on_the_results": {"notes": ["Charges from +4 to −6 were calculated, in a supercell of 60 atoms whose images lie 10.3 Å apart. There, at one mean-value k-point, away from Γ, VASP relaxed 83 defect structures with PBEsol, and then, with r²SCAN, the best at each charge that the defect held. A relaxation stops, often at its first step in the second functional, once it is predicted to gain under 4 meV more in the first or 8 meV in the second, and that gain is counted. One that runs out of steps may have up to 50 meV left. The size correction (after Kumagai and Oba) uses a static permittivity of 17.1.", "VASP then ran HSE06 on twelve of the defect's structures and on the perfect cell, with the atoms held. Those are the states that were stable in r²SCAN or might become so, and the hybrid hasn't tested any other charge. The valence-band top is the perfect cell's highest level, moved by r²SCAN's step from its k-point to the true top, and the gap of 5.2 eV is HSE06's by our DFT code. These values leave out spin–orbit coupling, which hardly changes the ground state's gap.", "A hybrid can put a charge's structures and spins in another order than r²SCAN does, and tends to favour bonds between anions. So any other one that r²SCAN had relaxed was to be repeated too, if by r²SCAN's differences of energy it would come within 0.2 eV of being stable in HSE06, or within 0.8 eV where it has more such bonds than r²SCAN's choice. That added one run, at a charge of −4. For the charge of −4, a state with one more such bond and no unpaired electron lies 0.90 eV below the first one that HSE06 ran, and takes its place. r²SCAN had put it about as low as its own choice.", "The level (+4/+3) lies 0.17 eV above the valence-band top and 5.06 eV below the conduction-band bottom. (+3/+2) lies 0.94 eV above the valence-band top and 4.29 eV below the conduction-band bottom. (+2/0) lies 2.08 eV above the valence-band top and 3.15 eV below the conduction-band bottom. It takes more than one electron at once (negative U), and there the charge +1 lies 0.34 eV higher. (−4/−6) lies 3.45 eV above the valence-band top and 1.77 eV below the conduction-band bottom. It takes more than one electron at once, but there the charge −5 lies 0.01 eV higher, so near that a negative U isn't shown.", "At a charge of −6, its 6 nearest O (at first 1.93 Å away) move about 0.3 Å outwards. At a charge of −4, its 6 nearest O (at first 1.93 Å away) move by up to 0.3 Å outwards, and two O have formed a bond of 1.49 Å. At a charge of −2, one O atom nearby moves 1.5 Å, and then has 2 O at 1.46 Å. At a charge of 0, one O atom nearby moves 1.4 Å, and then has 2 O at 1.46 Å, while 2 other O atoms move 0.7 to 0.8 Å, and 5 atoms have between them formed 3 O–O bonds of 1.45 to 1.49 Å. At a charge of +2, one O atom nearby moves 1.4 Å, and then has 2 O at 1.45 Å, while one other O atom moves 1.4 Å, and 6 atoms have between them formed 4 O–O bonds of 1.45 Å. At a charge of +3, with one unpaired electron and 98% of the atoms' spin on six O, one O atom nearby moves 1.5 Å, and then has 2 O at 1.41 Å, while one other O atom moves 1.5 Å, and 6 atoms have between them formed 4 O–O bonds of 1.41 Å. At a charge of +4, with two unpaired electrons and 95% of the atoms' spin on six O, one O atom nearby moves 1.4 Å, and then has 2 O at 1.37 Å, while one other O atom moves 1.4 Å, and 6 atoms have between them formed 4 O–O bonds of 1.37 Å.", "Where a closed shell's last filled and first empty orbitals lay close in energy and were at least partly localised, our DFT code relaxed it in r²SCAN both without spin and as a triplet. For the charge of +4, where they lay 0.25 eV apart, the triplet was then relaxed in VASP too, and there it lies 0.11 eV lower than the closed shell, and so takes its place. So the spin at +4 is unsure in r²SCAN. Our DFT code then ran HSE06 on both spins, each held at its own structure in r²SCAN. The higher spin's energy is VASP's for the closed shell plus our DFT code's difference, and its atoms' spins are our DFT code's, by Hirshfeld's partition. In HSE06 the triplet at +4 is 0.56 eV lower than the closed shell, and takes its place. No state with opposed spins and no net moment was sought.", "At a charge of +4, HSE06 leaves a force of 1.4 eV/Å, net of any in the perfect cell, on an atom, so that state might gain up to some tenths of an eV by relaxing.", "At a charge of −4 or above, the vacancy's holes can bond the anions around it in many ways. So further starting structures brought those anions together, or moved one towards the empty site. The most promising new structures, if any, were also relaxed in r²SCAN, and count where it finds them clearly lower. A still lower one isn't ruled out. That near the valence-band top, and at so high a charge, (+4/+3) may not lie in the gap at all, given the error of the correction for the cell's size. At a charge of −6 the correction for the cell's size is 7.8 eV. It takes the charge as a point, and hasn't been tested here at so high a charge, so what rests on that state is less sure than usual.", "Each charge's spin was chosen at a k-point that splits degenerate levels, and in PBEsol unless another came close there or a triplet was run as above, so a higher one may be the true one. Only the nearest neighbours are listed, so longer bonds may be left out.", "The study in r²SCAN has these doubts, which the hybrid hasn't tested. With the Fermi level at the conduction-band bottom, Ca on Te's site and a distant vacancy of Ca together may cost less, so there this vacancy may turn into such a pair.", "In the study in r²SCAN, the last hole at a charge of +4 is bound hardly more deeply, if at all, than one that traps itself in the perfect crystal, which gains 0.47 eV with its self-interaction avoided. So it may belong or pass to the host, and that charge may not be stable. HSE06 often makes so wide a gap too narrow, by a few tenths of an eV or, in the widest, by over 2 eV, so levels may lie further from one edge or both than is given, and one just inside the true gap may be missed.", "Separate calculations, on this crystal or similar ones, suggest that, at a charge of −3, −4, −5 or −6, the vacancy may have a lower structure than this search found, in which an atom of another element has left its own site for the empty one. So the values that this is estimated to change most aren't given, and others may be off by some tenths of an eV. The other values and notes are for the structures that were found, which may persist behind a barrier that wasn't calculated."]}, "run_times": {"this_property": ["Our DFT code, HSE06 single point with band energies (10 atoms, 4×4×4 k-mesh, bands at 1 k-point): 30 s on 16 vCPUs (AMD EPYC).", "Our DFT code, r²SCAN single point with band energies (10 atoms, 5×5×5 k-mesh, bands at 4 k-points): 4 s on 4 vCPUs (AMD EPYC).", "Our DFT code, r²SCAN DFPT Γ-point phonons, permittivity and Born charges with their ground state (10 atoms, 4×4×4 k-mesh, further k-points of its own for the field's response): 63 s on 4 vCPUs (Intel Xeon Platinum 8488C).", "pydefect, finite-size charge corrections, 112 runs: 1 to 4 s each on 4 vCPUs, summing to 4.1 min.", "Our DFT code, r²SCAN relaxation of a supercell's atoms, to compare its spins, 2 runs (59 atoms, 1 k-point): 77 s (4 steps) and 5.2 min (spin-polarised, 8 steps) on 4 vCPUs (Intel Xeon).", "Our DFT code, HSE06 single point of a supercell, to compare its spins, 2 runs (59 atoms, 1 k-point): 2.1 min and 4.0 min (spin-polarised) on 4 vCPUs (Intel Xeon).", "Its runs, timed or not, include those on the perfect crystal, and the semilocal search for the defect's structures."]}}